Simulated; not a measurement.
{"material": "amorphous Sb₃₅Ag₁₅Se₅₀", "nominal_atomic_percent": {"Ag": 15.0, "Sb": 35.0, "Se": 50.0}, "how_its_cells_were_made": "The learned potential PET-MAD-S 1.6 cooled 6 melts of about 100 atoms (starting temperature 1100 K) at 8.6 to 8.9 K/ps, under 1 GPa and with its pressure corrected to DFT's, to 45% of their starting temperature, and then to 300 K in a few ps. VASP, in r²SCAN+rVV10 without spin, then relaxed each glass's atoms and volume at 0 K. The melts were cooled under a load, which was chosen to bring six trial glasses near their measured densities. So fast a quench leaves more disorder than a real glass has, and the composition may really crystallise or unmix.", "cell": "Number 1 of 6. One cell's values scatter about the glass's.", "atoms_in_the_cell": {"Ag": 15, "Sb": 35, "Se": 50}, "structure": {"method": "A learned potential's quench, last relaxed in r²SCAN+rVV10 by our DFT code.", "cubic_cell_side_angstrom": 14.156, "positions_angstrom": {"Ag": [[12.26, 4.75, 6.14], [12.9, 10.04, 2.15], [2.96, 0.36, 7.24], [7.33, 10.96, 13.11], [10.1, 9.36, 0.96], [10.27, 11.94, 5.2], [12.65, 4.53, 14.11], [0.24, 8.37, 0.3], [10.78, 9.36, 3.79], [4.52, 11.71, 4.93], [4.53, 5.89, 7.94], [2.86, 2.88, 5.59], [5.6, 3.46, 9.12], [4.41, 9.26, 2.99], [3.7, 11.46, 7.8]], "Sb": [[2.34, 3.21, 8.61], [9.1, 3.72, 0.95], [12.77, 7.41, 2.95], [13.6, 0.29, 5.37], [6.72, 6.76, 13.93], [9.97, 0.39, 8.34], [7.94, 0.72, 12.66], [0.85, 8.54, 4.24], [10.54, 13.02, 1.31], [5.66, 8.2, 6.46], [10.08, 1.84, 4.5], [12.22, 11.24, 12.46], [2.87, 9.24, 9.58], [7.9, 6.68, 9.27], [11.48, 7.34, 5.6], [11.02, 10.23, 8.86], [0.6, 1.21, 11.75], [2.9, 4.81, 13.96], [6.13, 13.99, 8.88], [2.07, 8.45, 12.23], [7.54, 11.47, 7.43], [3.21, 1.02, 3.6], [14.1, 10.92, 6.59], [10.78, 6.56, 11.61], [2.16, 13.71, 0.97], [12.41, 3.23, 9.5], [10.5, 1.92, 12.09], [1.31, 5.61, 9.96], [7.37, 3.96, 6.14], [13.61, 3.33, 2.95], [4.05, 6.14, 3.44], [3.55, 10.72, 13.38], [6.01, 12.85, 1.36], [4.24, 13.95, 11.09], [8.38, 7.57, 3.27]], "Se": [[11.15, 4.13, 3.54], [0.2, 3.03, 5.46], [0.5, 9.69, 10.52], [10.33, 2.87, 6.88], [13.07, 12.09, 0.6], [4.54, 0.47, 0.28], [9.54, 9.8, 6.76], [8.03, 0.35, 1.23], [12.79, 11.73, 4.49], [5.42, 13.79, 3.89], [6.95, 5.64, 2.17], [0.2, 1.67, 8.65], [7.65, 2.65, 3.97], [2.54, 13.06, 9.35], [5.33, 11.29, 11.55], [9.53, 4.79, 10.07], [10.28, 5.92, 0.04], [0.68, 5.77, 0.67], [5.27, 1.62, 7.27], [3.53, 9.67, 5.98], [8.94, 12.09, 9.57], [3.78, 3.89, 2.1], [8.75, 13.85, 6.2], [12.56, 12.25, 8.28], [4.81, 4.67, 5.59], [13.76, 3.66, 11.73], [7.34, 9.04, 0.77], [12.25, 0.1, 11.48], [2.02, 9.54, 2.15], [11.23, 2.17, 0.4], [2.25, 7.19, 8.05], [11.95, 8.8, 13.36], [8.85, 8.25, 11.17], [7.55, 3.29, 13.01], [6.68, 9.39, 4.27], [13.2, 0.72, 2.87], [7.94, 1.59, 9.66], [5.7, 5.75, 10.29], [1.12, 1.78, 0.14], [1.72, 12.43, 12.75], [13.19, 5.54, 8.63], [9.73, 12.09, 13.11], [1.85, 13.42, 5.13], [8.44, 6.29, 5.61], [3.37, 2.49, 10.88], [9.22, 11.26, 2.77], [4.13, 7.16, 0.16], [1.79, 6.11, 4.66], [6.22, 9.42, 8.67], [13.05, 8.65, 7.31]]}}, "density": {"method": "The volume that VASP's r²SCAN+rVV10 gave after the learned potential's quench.", "known_error": "It was about 4% under the measured density in 32 chalcogenide glasses and films.", "g_per_cm3": 5.75}, "thermal_conductivity": {"method": "Calculated by the harmonic theory of Allen and Feldman, in r²SCAN+rVV10 without spin, by our plane-wave PAW DFT code. That relaxed the cell's atoms again at its volume, to 0.003 eV/Å, and found its force constants by perturbation theory, at 420 eV and Γ. They were interpolated to 4×4×4 wavevectors, with the long-ranged forces of the Born charges. A mode's diffusivity sums its couplings to the others by the heat flux, and we gave that sum's delta function a Gaussian's standard deviation of 0.33 meV, which is four spacings of the lower half of the modes. The modes have Bose–Einstein statistics, and the structure is frozen at every temperature. Anharmonicity, the long free paths of sound waves, any electrons' heat and a film's interfaces are left out.", "known_error": "It usually reads low, and it failed its check on changes. For about 35 chalcogenide glasses and films at room temperature, it gave a median of about 0.75 of the measured value, and 0.6 to 1.15 for eight in ten. Most bulk selenides read about 0.7, as did Ge₂Sb₂Te₅, the best-measured film, while one laboratory's films and two Te-rich glasses mostly read high. It followed the changes among bulk Ge–Ga–Se glasses, but among like tellurides it did worse than assuming none. Other temperatures are unchecked, and many such glasses soften or crystallise below 600 K.", "at_300_k_w_per_m_k": 0.168, "along_x_y_and_z_at_300_k_w_per_m_k": [0.174, 0.178, 0.154], "by_temperature_w_per_m_k": {"100 K": 0.153, "150 K": 0.162, "200 K": 0.166, "250 K": 0.167, "300 K": 0.168, "400 K": 0.17, "500 K": 0.17, "600 K": 0.17}}, "dielectric_response": {"method": "Perturbation theory in r²SCAN+rVV10 by our DFT code, on one shifted k-point, with the ions' part from the harmonic modes at Γ. One soft mode can dominate that part in a cell.", "known_error": "These weren't checked against measurements, and defect levels in a quenched cell's gap can inflate them. In 99 chalcogenide cells the electronic constant was a median 6% above that of a method in VASP, and the static one 9%. In this cell, the program warned that the k-points may be too few for this response.", "electronic_dielectric_constant": 13.3, "static_dielectric_constant": 29.0, "mean_born_charges_e": {"Ag": 1.08, "Sb": 2.59, "Se": -2.14}}, "run_times": ["r²SCAN+rVV10 relaxation, perturbation theory with a field and Allen–Feldman sums in our DFT code (100 atoms): 3,933 s on 16 vCPUs (AMD EPYC)."]}